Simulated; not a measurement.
{"formula": "Sr2V2OF10", "space_group": "Cmce", "property": "band gap", "method": {"name": "HSE06, without phonons or spin–orbit coupling", "program": "dft", "known_error": "In our tests HSE06 and r²SCAN disagreed on which magnets are half-metals, as on Co₂MnSi and Co₂FeSi, and we have no test of one spin's gap against measurement."}, "notes": ["HSE06 exaggerates a metal's splitting of the spins, and can make a half-metal of one that really has no such gap, or no moments.", "The calculation keeps the crystal's symmetry, so it could miss a gap that needs orbitals or charges to order, or atoms to pair.", "The remaining notes are on the crystal's structure and ground state.", "r²SCAN+U can choose the wrong magnetic order, or give one to a crystal that really has none.", "A U can give moments to a compound with one d electron that really has none, as it does the metal SrVO₃, and VO₂, whose ions really pair."], "caution": "The crystal's structure or ground state is in some doubt; see the notes after the results.", "values": {"band_gap_eV": 0.0, "gap_of_one_spin_eV": 6.65, "sizes_of_the_largest_moments_within_atomic_spheres_μB": {"V": 1.18}}, "structure": {"cell": {"a": 7.734, "b": 19.839, "c": 10.673}, "sites": [["Sr", "8e", 0.25, 0.217, 0.25], ["Sr", "8f", 0, 0.1187, 0.5423], ["V", "8e", 0.25, 0.0308, 0.25], ["V", "8f", 0, 0.1714, 0.9315], ["O", "8f", 0, 0.0936, 0.9472], ["F", "8f", 0, 0.0331, 0.2061], ["F", "8f", 0, 0.1799, 0.7532], ["F", "8f", 0, 0.1997, 0.1021], ["F", "8f", 0, 0.2173, 0.3933], ["F", "16g", 0.1929, 0.0324, 0.6313], ["F", "16g", 0.2031, 0.1033, 0.3624], ["F", "16g", 0.2376, 0.19, 0.9208]], "relaxed_in": "r²SCAN+U (U = 1 eV on V)", "starting_structure": "a calculated one from the Materials Project"}, "ground_state": {"method": "r²SCAN+U", "program": "dft", "energy_above_hull_meV_per_atom": 8, "band_gap_eV": 0.0, "magnetic_order": "ferromagnetic", "kind_of_order_is_decided_in_this_method": false}, "notes_on_the_results": {"notes": ["The bands touch, cross or nearly do, so any gap is under 0.05 eV.", "The band edges aren't followed once the gap has closed, so how far the bands overlap or have crossed is unknown.", "It is a half-metal in HSE06: the minority spin has a gap of 6.65 eV, with the Fermi level about 4.0 eV above the gap's lower edge.", "In r²SCAN+U it is a half-metal too.", "The remaining notes are on the crystal's structure and ground state.", "The magnetic order is undecided, since the lowest states are too close to rank with confidence.", "The ground state's Fermi level lies about 0.8 eV above a gap of about 2.3 eV, with 8 electrons between them for every 60 atoms, and about 0.2 eV below a gap of about 1.0 eV, with 4 holes between them for every 60 atoms.", "The crystal comes out as a metal with its U, which suits insulators: a U favours moments, and an order of charges or orbitals that would open a gap can be missed."]}, "run_times": {"this_property": ["HSE06 single point with band energies, 2 runs (60 atoms, 10 k-points, bands at 8 k-points, spin-polarised): 42 min to 2.1 h each on 32 vCPUs.", "PBEsol+U single point, 5 runs (60 atoms, 6 k-points, spin-polarised): 2.7 to 8.7 min each on 4 vCPUs (Intel Xeon), summing to 31 min.", "PBEsol+U search for the lowest filling of the orbitals (60 atoms, 6 k-points, spin-polarised, light settings): 13 min on 16 vCPUs (Intel Xeon).", "Together these used 94 vCPU-hours."]}}